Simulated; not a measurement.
{"formula": "Eu2NiH6", "space_group": "I4/mmm", "property": "optical response and colour of a metal", "method": {"name": "r²SCAN", "program": "dft", "known_error": "In our tests on 21 metals, its reflectance near 633 nm missed the measured one by 4 percentage points in the median, but by 19 to 28 in copper, TiN and AuAl₂, and in an earlier test by 38 in VN."}, "notes": ["The spectrum is that of independent particles, without local fields or spin–orbit coupling. The free electrons' damping isn't calculated, but taken as 0.1 eV. The transitions between bands are smeared by 0.1 eV, and their lifetimes, which would smooth peaks and dips, are left out.", "A reflectance is a flat surface's at normal incidence, and the colour is that of its mirror reflection in daylight. They and ε are means over polarisations. The film is free-standing and has that mean ε, and the sunlight is AM1.5G. The sphere is far smaller than the wavelength, and a value for a range is a mean over photon energy. The dip is the lowest clear local minimum from 390 to 750 nm, and its place is only rough.", "These are the figures of the magnetic order that is given, and can change much with that order. The plasma energy and colour can be far off if the moments are false. r²SCAN misplaces the f levels of Eu, so the transitions from or to them are unreliable.", "The lowest plasmon is taken as the first energy at which ε₁ rises through zero with an ε₂ under 2, or under 5 if that zero is sharp. The strongest peak of energy loss can lie far higher.", "The remaining notes are on the crystal's structure and ground state.", "r²SCAN puts Eu's filled 4f levels too high, which narrows the gap of a compound of divalent Eu or closes it, and its volume can be 5% too small.", "r²SCAN can choose the wrong magnetic order in a metal."], "values": {"unscreened_plasma_energy_of_free_electrons_eV": 2.91, "least_unscreened_plasma_energy_over_polarisations_eV": 1.37, "polarisation_of_plasmon_and_onset": "across c", "lowest_plasmon_eV": 1.86, "interband_onset_eV": null, "width_of_clear_window_above_plasmon_eV": 0.0, "reflectance_percent": {"450 nm": 18, "550 nm": 15, "633 nm": 12, "650 nm": 13}, "permittivity_at_633_nm": {"ε1": 2.3, "ε2": 1.4}, "dip_in_reflectance": {"wavelength_nm": 620, "reflectance_percent": 12}, "interband_ε2": {"0.5 eV": 22, "0.75 eV": 18, "1 eV": 12, "1.25 eV": 3.0, "1.5 eV": 1.1, "2 eV": 1.3, "3 eV": 3.1, "5 eV": 3.0}, "colour_CIELAB": {"L*": 45, "a*": -3, "b*": -7, "C*": 8}, "sunlight_absorbed_by_an_opaque_piece_percent": 61, "daylight_through_a_10_nm_film_percent": 79, "width_of_hyperbolic_range_eV": 0.36, "absorption_of_a_small_sphere_in_water_um2_per_um3": {"400 to 700 nm": 13, "700 to 1350 nm": 24}, "mean_interband_ε2_from_800_to_2500_nm": 11}, "structure": {"cell": {"a": 3.641, "c": 13.509}, "sites": [["Eu", "4e", 0, 0, 0.3587], ["Ni", "2a", 0, 0, 0], ["H", "4c", 0, 0.5, 0], ["H", "4d", 0, 0.5, 0.25], ["H", "4e", 0, 0, 0.116]], "relaxed_in": "r²SCAN", "starting_structure": "a calculated one, made by putting other elements into a structure from the Materials Project or the Crystallography Open Database and relaxing it with the learned potential PET-OMat"}, "ground_state": {"method": "r²SCAN", "program": "dft", "energy_above_hull_meV_per_atom": 0, "magnetic_order": "ferromagnetic"}, "notes_on_the_results": {"notes": ["The free electrons' plasma energy is 2.91 eV (3.4 across c and 1.4 along c). The plasmon is given for light polarised across c, where the crystal conducts best. With the transitions between bands, the lowest plasmon lies at 1.86 eV, where that polarisation's ε₁ rises through zero and ε₂, with the free electrons' part, is 1.4. By axis, the lowest plasmons are: 1.86 eV across c and none under 8 eV (a zero at 1.22 eV is too damped) along c.", "Up to 8 eV, the mean ε₂ of the transitions between bands has a local peak of 3.7 at 3.6 eV. For light polarised across c, the ε₂ of the transitions between bands is already over 1 at 0.3 eV, the lowest energy that is looked at, so no onset is given. It is over 1 at the plasmon, so no clear window, in which it would stay under 1, opens there.", "At 633 nm, depending on the polarisation, it reflects 10% across c and 16% along c, a contrast of 5 points by the unrounded values.", "Between 0.5 and 5 eV, a small sphere of it in water absorbs with its most prominent peak at 1.58 eV, where its cross-section for each volume is 81 μm² per μm³ and ε is −3.4 + 1.4i for the polarisation that absorbs most. The sphere's plasmon needs ε₁ near −3.5 and a small ε₂.", "From 1.37 eV to 1.73 eV the crystal is hyperbolic: ε₁ is negative for one polarisation and positive for another, and in both larger in size than ε₂. The loss matters least at 1.50 eV, where ε is −4.9 + 1.6i across c and 2.8 + 0.86i along c. Its lower end is set by the positive ε₁, and just beyond it ε is 1.3 + 1.4i along c. Its upper end is set by the negative ε₁, and just beyond it ε is −1.3 + 1.4i across c."]}, "run_times": {"this_property": ["r²SCAN single point with independent-particle optics (9 atoms, 1,024 k-points, 512-point k-mesh for the optics, 97 bands, k·p interpolation between the k-points, spin-polarised): 2.0 min on 4 vCPUs (Intel Xeon)."]}}